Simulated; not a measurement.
{"material": "amorphous As₁₅Te₃₃S₂₆Se₂₆", "nominal_atomic_percent": {"As": 15.0, "S": 26.0, "Se": 26.0, "Te": 33.0}, "how_its_cells_were_made": "A learned potential (a NEP) cooled 6 melts of about 100 atoms (starting temperature 1200 K) at 0.7 K/ps, under 0.3 GPa, and another, PET-MAD, annealed them. VASP, in r²SCAN+rVV10 without spin, then relaxed each glass's atoms and volume at 0 K. The melts were cooled under a load, which was chosen to bring six trial glasses near their measured densities. So fast a quench leaves more disorder than a real glass has, and the composition may really crystallise or unmix.", "cell": "Number 2 of 6. One cell's values scatter about the glass's.", "atoms_in_the_cell": {"As": 16, "S": 26, "Se": 26, "Te": 33}, "structure": {"method": "A learned potential's quench, last relaxed in r²SCAN+rVV10 by our DFT code.", "cubic_cell_side_angstrom": 14.529, "positions_angstrom": {"As": [[11.37, 10.25, 3.13], [3.3, 12.39, 7.53], [3.29, 7.9, 6.88], [13.34, 2.45, 2.2], [5.97, 7.89, 1.94], [1.28, 2.55, 4.63], [14.35, 13.65, 2.82], [11.47, 14.37, 0.55], [14.22, 3.41, 12.57], [11.31, 6.9, 8.28], [14.32, 10.0, 1.95], [9.73, 9.66, 11.55], [1.81, 5.73, 4.88], [10.15, 12.14, 7.77], [1.94, 0.69, 11.11], [6.5, 1.67, 2.27]], "S": [[13.05, 8.09, 7.41], [5.55, 8.59, 5.27], [13.54, 2.81, 4.44], [3.67, 14.39, 6.61], [11.8, 8.77, 11.27], [2.99, 11.23, 5.53], [3.41, 14.05, 12.33], [11.65, 0.95, 2.54], [1.1, 12.83, 7.99], [12.31, 9.1, 1.37], [1.66, 6.75, 8.11], [4.71, 9.02, 3.45], [12.41, 12.1, 7.43], [12.18, 2.89, 13.54], [0.67, 1.09, 1.99], [9.31, 2.84, 4.72], [2.21, 4.16, 3.3], [6.49, 2.25, 11.39], [10.25, 9.9, 8.2], [3.33, 2.5, 11.18], [13.47, 10.67, 3.97], [8.73, 9.52, 9.49], [9.49, 12.05, 5.59], [4.16, 8.19, 0.58], [5.54, 3.0, 5.94], [4.31, 9.08, 8.53]], "Se": [[6.98, 0.42, 0.22], [9.71, 12.92, 1.32], [8.9, 4.31, 3.15], [6.77, 4.38, 11.84], [6.66, 13.0, 8.03], [7.93, 0.48, 7.96], [12.97, 10.24, 12.45], [5.77, 7.46, 9.18], [9.64, 11.84, 13.74], [0.3, 1.12, 12.93], [1.04, 7.92, 2.36], [8.65, 7.63, 12.27], [1.9, 12.45, 2.73], [4.13, 1.27, 2.26], [8.64, 5.56, 9.34], [5.1, 5.57, 8.03], [1.19, 4.08, 6.51], [12.57, 5.4, 9.73], [13.44, 12.84, 0.73], [7.46, 9.61, 1.06], [4.09, 4.75, 0.31], [2.91, 6.18, 11.51], [11.01, 8.49, 4.74], [1.71, 9.64, 6.3], [11.09, 5.45, 6.33], [0.73, 4.68, 14.36]], "Te": [[3.79, 2.24, 14.45], [11.3, 5.19, 2.43], [7.23, 14.48, 4.05], [11.42, 13.86, 11.42], [9.08, 4.04, 7.05], [14.04, 6.72, 3.98], [6.26, 2.35, 8.28], [6.47, 5.2, 5.69], [1.81, 10.51, 13.77], [6.6, 4.77, 14.37], [10.43, 4.01, 10.23], [2.12, 10.68, 11.12], [5.27, 13.43, 10.19], [8.97, 1.93, 14.07], [7.49, 10.57, 5.78], [12.88, 1.17, 9.96], [9.18, 7.96, 0.21], [2.39, 4.29, 9.81], [7.48, 12.75, 12.17], [5.48, 10.57, 11.66], [8.89, 0.94, 11.47], [1.12, 14.51, 6.2], [0.1, 8.18, 9.22], [5.12, 8.06, 12.91], [2.38, 13.16, 0.22], [13.99, 11.87, 10.8], [5.85, 12.16, 3.26], [0.81, 6.71, 12.82], [5.12, 12.24, 0.63], [11.5, 1.43, 7.6], [12.59, 13.99, 5.97], [8.49, 8.16, 4.72], [11.26, 5.03, 14.22]]}}, "density": {"method": "The volume that VASP's r²SCAN+rVV10 gave after the learned potential's quench.", "known_error": "It was about 4% under the measured density in 32 chalcogenide glasses and films.", "g_per_cm3": 4.49}, "thermal_conductivity": {"method": "Calculated by the harmonic theory of Allen and Feldman, in r²SCAN+rVV10 without spin, by our plane-wave PAW DFT code. That relaxed the cell's atoms again at its volume, to 0.003 eV/Å, and found its force constants by perturbation theory, at 300 eV and Γ. They were interpolated to 4×4×4 wavevectors. The long-ranged forces of the Born charges are left out in this cell, where the filled and empty levels at that k-point, which may be a defect's, lie within 0.5 eV, and the levels there are smeared by 0.05 eV. A mode's diffusivity sums its couplings to the others by the heat flux, and we gave that sum's delta function a Gaussian's standard deviation of 0.35 meV, which is four spacings of the lower half of the modes. The modes have Bose–Einstein statistics, and the structure is frozen at every temperature. Anharmonicity, the long free paths of sound waves, any electrons' heat and a film's interfaces are left out.", "known_error": "It usually reads low, and it failed its check on changes. For about 35 chalcogenide glasses and films at room temperature, it gave a median of about 0.75 of the measured value, and 0.6 to 1.15 for eight in ten. Most bulk selenides read about 0.7, as did Ge₂Sb₂Te₅, the best-measured film, while one laboratory's films and two Te-rich glasses mostly read high. It followed the changes among bulk Ge–Ga–Se glasses, but among like tellurides it did worse than assuming none. Other temperatures are unchecked, and many such glasses soften or crystallise below 600 K.", "at_300_k_w_per_m_k": 0.134, "along_x_y_and_z_at_300_k_w_per_m_k": [0.15, 0.13, 0.122], "by_temperature_w_per_m_k": {"100 K": 0.125, "150 K": 0.131, "200 K": 0.133, "250 K": 0.134, "300 K": 0.134, "400 K": 0.135, "500 K": 0.135, "600 K": 0.135}}, "run_times": ["r²SCAN+rVV10 relaxation, perturbation theory and Allen–Feldman sums in our DFT code (101 atoms): 1,167 s on 16 vCPUs (AMD EPYC)."]}